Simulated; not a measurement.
{"formula": "Hf3Ni4Bi2Sb2", "space_group": "I-42m", "property": "large polarons", "method": {"name": "r²SCAN, by Fröhlich's model and Feynman's solution of it, from the band masses, the Born charges and the vibrations at Γ", "program": "dft", "known_error": "In our tests on six simple semiconductors and halides, the electrons' coupling lay within 20% of the value that follows from measurements in five (listed by Devreese, arXiv:cond-mat/0004497) and was half of it in CuCl (whose measured phonon we took from memory), and holes, edges of d or f bands and compounds of Pb, Bi or Po weren't tested."}, "notes": ["Spin–orbit coupling is left out. Where an edge is made of the levels of Hf or Bi or Sb, other than s levels, it can change that carrier's mass severalfold, and the other values change with the mass.", "Masses are in electron masses, at the polar phonons' energy from each band edge, and α is the Fröhlich coupling. The model leaves out short-range forces, which can trap a carrier whatever its α.", "Here k is in the reciprocal vectors of the cell that is given.", "The remaining notes are on the crystal's structure and ground state.", "Without spin–orbit coupling, the gap in r²SCAN of a compound of Pb, Bi or Po can be far wider than the real one, as it is in PbTe and Bi₂Te₃."], "caution": "Some of these results are doubtful; see the notes after them.", "values": {"electron_frohlich_coupling": 0.121, "electron_polaron_binding_meV": 3.5, "electron_polaron_mass_m_e": 0.38, "hole_frohlich_coupling": 0.155, "hole_polaron_binding_meV": 4.5, "hole_polaron_mass_m_e": 0.55, "mean_longitudinal_polar_phonon_meV": 29}, "structure": {"cell": {"a": 6.09, "c": 12.142}, "sites": [["Hf", "2a", 0, 0, 0], ["Hf", "4d", 0, 0.5, 0.25], ["Ni", "8i", 0.2375, 0.2375, 0.1335], ["Bi", "4c", 0, 0.5, 0], ["Sb", "4e", 0, 0, 0.2618]], "relaxed_in": "r²SCAN", "starting_structure": "a calculated one from the Open Quantum Materials Database"}, "ground_state": {"method": "r²SCAN", "program": "dft", "energy_above_hull_meV_per_atom": 0, "magnetic_order": "none"}, "notes_on_the_results": {"notes": ["ε∞ is 18.70 and ε₀ is 22.4, and 1/ε∞ − 1/ε₀, as a mean over directions, is 0.00882. The longitudinal polar modes that screen most lie at about 30 meV.", "Electrons, at the zone-boundary point k = (0, 0, 1): the conductivity mass is 0.37, and α uses ⟨√m⟩² = 0.40. Summed over the polar modes, α is 0.12, and with a mean phonon of 29 meV the length √(ħ/2mω) is 18.1 Å. The polaron is bound by 3.5 meV, and its mass is 0.38. With the band's anisotropy, the coupling is taken to add to the polaron's mass as α = 0.13 would in a round band. By direction and band, the masses run from about 0.28 to 0.95 or more, so one mass stands for them only roughly.", "Holes, at the zone-boundary point k = (0.5, 0.5, 0): the conductivity mass is 0.53, and α uses ⟨√m⟩² = 0.66. Summed over the polar modes, α is 0.15, and with a mean phonon of 29 meV the length √(ħ/2mω) is 14.1 Å. The polaron is bound by 4.5 meV, and its mass is 0.55. With the band's anisotropy, the coupling is taken to add to the polaron's mass as α = 0.21 would in a round band. By direction and band, the masses run from about 0.31 to 4.4 or more, so one mass stands for them only roughly. Another valley at Γ, 0.12 eV further from the gap, is left out.", "With so narrow a calculated gap, ε∞ and a light band's mass can be far off, and the polarons' values with them."]}, "run_times": {"this_property": ["r²SCAN DFPT Γ-point phonons, permittivity and Born charges with their ground state (11 atoms, 5×5×5 k-mesh, further k-points of its own for the field's response): 1.8 min on 16 vCPUs (Intel Xeon).", "r²SCAN single point with band energies, 6 runs (11 atoms, 5×5×5 k-mesh): from 15 s (bands at 7 k-points) to 38 s (bands at 49 k-points) on 4 vCPUs (Intel Xeon), summing to 2.5 min.", "Together these used 38 vCPU-minutes."]}}